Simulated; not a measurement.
{"formula": "PbBiO2Cl", "space_group": "Cmcm", "property": "the gap in a hybrid that is tuned to an exact condition in this crystal", "method": {"name": "an optimally tuned hybrid, starting from the crystal as relaxed in r²SCAN", "program": "Our DFT code; Quantum ESPRESSO 7.5 and the patched development version 8.0dev_s227 for the tuning; Wannier90 4.0.3", "run_in": "an optimally tuned hybrid with spin–orbit coupling", "in_general": "It is a PBE-based variant of Wing et al.'s hybrid (arXiv:2012.03278). Exact exchange has a share 1/ε∞ at long range. At short range it is tuned until removing an electron from a valence Wannier function costs its level's depth. Elements beyond Ni bring spin–orbit coupling. On 16 simple solids' measured cells, ours missed measured gaps by 0.13 eV on average, 0.4 at worst, allowing for omitted zero-point motion. Quantum ESPRESSO gives the energies, Wannier90 the function, pydefect the images' term and our DFT code the bands. Our own scripts find the share and the function's level and spread, and take spin–orbit coupling and off-mesh edges from a simpler hybrid.", "caveats": ["With r²SCAN's permittivity in place of a hybrid's, this version's gaps lay 0.1 eV under the published method's on average in 16 solids, and 0.3 eV under at most."]}, "notes": ["The crystal as relaxed in r²SCAN was calculated, with no atom moved, in a hybrid based on PBE whose share of exact exchange changes smoothly with the distance between electrons, from one value to another, and is half-way at 1.3 Å. That distance, set by a range parameter of 0.2 per bohr, is held fixed. Quantum ESPRESSO and Wannier90 tuned the share, and our DFT code gave the bands.", "None of the solids behind this hybrid's stated error has an element beyond Ba, so its error here may be larger."], "structure": {"cell": {"a": 5.649, "b": 12.501, "c": 5.592}, "sites": [["Pb", "4c", 0, 0.1064, 0.25], ["Bi", "4c", 0, 0.4118, 0.25], ["O", "8e", 0.2634, 0, 0], ["Cl", "4c", 0, 0.7549, 0.25]], "relaxed_in": "r²SCAN", "starting_structure": "a measured one from the Crystallography Open Database"}, "values": {"band_gap_by_the_optimally_tuned_hybrid_in_eV": 3.15, "excess_of_the_least_direct_gap_over_the_band_gap_by_the_optimally_tuned_hybrid_in_eV": 0.03, "tuned_share_of_exact_exchange_at_short_range_in_%": 17.6, "spread_of_the_Wannier_function_that_it's_tuned_on_in_Å²": 2.48}, "notes_on_the_results": {"notes": ["At long range the share is 19.2%, the inverse of the electronic permittivity, which by perturbation theory in r²SCAN is 5.20, the mean of the principal values 4.87, 5.30 and 5.42.", "The share at short range was tuned on a Wannier function of the topmost isolated valence bands (9 per formula unit). Of the functions nearest to O, which make up 76% of the levels near the valence top, it had the highest mean level in a first trial. Its centre is at O, and its spread is 2.48 Å².", "In exact theory, taking an electron out of the highest filled level costs just that level's depth. A solid's bands are too spread out to show whether a hybrid obeys this, so it is asked of the function. In a cell of 40 atoms, with 0.43 eV added for the hole's periodic images, taking the electron out cost 0.32 eV more than the depth at a share of 9%, and 0.01 eV less than the depth at a share of 18%. A straight line through those gives the tuned share, 17.6%. An error of a tenth in the images' term would move that by 1.2 points.", "Band gap in the tuned hybrid, with spin–orbit coupling: 3.15 eV, indirect, from a point near k = (0.58, 0, 0.42) to Γ. The least direct gap is 3.18 eV, at Γ. Without the coupling the band gap is 3.33 eV. Here k is in the reciprocal axes of the conventional cell."]}, "run_times": {"this_calculation": ["Our DFT code, r²SCAN DFPT permittivity and Born charges with their ground state (10 atoms, 96 k-points, further k-points of its own for the field's response): 30 s on 16 vCPUs (Intel Xeon).", "pydefect, image-charge correction: 2 s on 4 vCPUs (AMD EPYC).", "Our DFT code, PBE-based global hybrid single point with band energies (10 atoms, 48 k-points, bands at 5 k-points): 42 s on 16 vCPUs (AMD EPYC).", "Our DFT code, range-separated hybrid single point (10 atoms, 48 k-points): 43 s on 16 vCPUs (Intel Xeon).", "Our DFT code, PBE-based global hybrid+SOC single point with band energies (10 atoms, 48 k-points, bands at 1 k-point): 4.6 min on 16 vCPUs (Intel Xeon)."]}}